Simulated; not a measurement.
{"material": "amorphous Si₄₀Al₃₃Hf₂₇ oxide", "family": "amorphous high-κ oxides", "design": {"base": "Al", "second": "Si", "second_percent": 40, "third": "Hf", "third_percent": 27, "fourth": null, "fourth_percent": 0, "nitrogen": 0}, "nominal_atomic_percent": {"Al": 11.64, "Hf": 9.52, "O": 64.73, "Si": 14.11}, "method": "One cell of this glass, which learned potentials quenched from the melt and DFT then relaxed. One cell's values scatter about the glass's. Springs kept the hot anions from pairing. So fast a quench leaves more disorder than a real glass has, and the composition may really crystallise or unmix. VASP then calculated the cells in r²SCAN+rVV10 at one k-point, without spin. A cell counts as relaxed if no force is over 0.15 eV/Å. A learned potential proposes how the ions follow a strain or a field, and directions in which it slides are pinned. That can leave one cell's modulus a fifth too high. The moduli are Voigt's averages, an upper bound. Neighbours are counted within 1.32 times the cation's usual distance to its three nearest anions, and their means are over the cations. The mean bond length averages each kind of bond's median. The formation energy is from the elements' crystals and molecules, whose runs had their own cutoff and k-meshes, with no correction. The electrons' responses are plain r²SCAN's. The spectrum is of independent electrons on a finer mesh, with the empty bands raised by HSE06's shift. Tauc's line is fitted where α is 30,000 to 200,000 per cm, and no gap is given where it ends well below the cells' lowest transitions. The index is at 633 nm, from ε∞ in a finite field, with that spectrum's dispersion.", "check_against_measurements": {"summary": "Against measurements on dense films and bulk glasses of oxides and oxynitrides, this method's mean error, and its root-mean-square error in a change, were: density 1% low and 5% (45 cases); Young's modulus 18% low and 21% (29 cases); index 1% high and 3% (34 cases); dielectric constant κ 3% low and 37% (76 cases); Tauc gap 13% low and 23% (31 cases, and 1 with no value). Over amorphous materials of all sorts, they were 1% high and 2% for 50 bond lengths, and 1% high and 13% for 53 coordination numbers. No formation energy or thermal conductivity was compared.", "properties": {"density": {"bar": "met", "least_change_taken_as_resolved": "12%"}, "Young's modulus": {"bar": "missed, with an error in a change of 21% (23% among films), against a bar of 11% and 64% for predicting no change", "least_change_taken_as_resolved": "26%"}, "refractive index": {"bar": "missed, with an error in a change of 4.1% among films, against a bar of 3.5% and 19% for predicting no change", "least_change_taken_as_resolved": "7%"}, "dielectric constant κ": {"bar": "missed, with an error in a change of 37% (45% among films), against a bar of 15% and 90% for predicting no change", "least_change_taken_as_resolved": "57%"}, "Tauc gap": {"bar": "missed, with an error in a change of 23%, against a bar of 9% and 39% for predicting no change", "least_change_taken_as_resolved": "26%"}, "mean bond length": {"bar": "missed, with an error in a change of 2.7% among films, against a bar of 2% and 22% for predicting no change", "least_change_taken_as_resolved": "4%"}, "mean coordination number": {"bar": "missed, with an error in a change of 13% (15% among films), against a bar of 10% and 69% for predicting no change", "least_change_taken_as_resolved": "17%"}}}, "atoms_in_the_cell": {"Al": 12, "Hf": 9, "O": 66, "Si": 15}, "density_g_per_cm3": 4.447, "youngs_modulus_gpa": 113.135, "mean_coordination": 4.667, "mean_bond_length_angstrom": 1.845, "formation_energy_ev_per_atom": -3.224, "static_dielectric_constant": 8.112, "refractive_index": 1.705, "tauc_gap_ev": 5.959, "bulk_modulus_gpa": 92.357, "shear_modulus_gpa": 43.653, "electronic_dielectric_constant": 2.857, "hse06_gap_between_levels_at_gamma_ev": 5.895, "failures": [], "structure_from_the_learned_potential": {"cubic_cell_side_angstrom": 10.849, "positions_angstrom": {"Al": [[5.227, 5.122, 1.811], [10.102, 2.588, 4.642], [9.611, 8.448, 2.445], [1.711, 10.691, 7.565], [3.073, 5.234, 10.709], [2.749, 7.859, 8.866], [7.888, 2.459, 3.111], [1.213, 6.84, 3.645], [9.064, 5.128, 10.004], [6.038, 1.294, 9.033], [3.482, 8.071, 6.284], [5.669, 6.805, 4.498]], "Hf": [[0.504, 3.141, 10.719], [2.664, 5.242, 5.92], [8.874, 5.743, 4.106], [2.359, 3.589, 2.828], [2.957, 0.195, 10.262], [2.623, 3.005, 8.503], [4.977, 8.232, 0.023], [8.059, 6.45, 7.221], [0.499, 7.35, 7.034]], "O": [[3.928, 4.44, 7.49], [8.99, 1.298, 4.054], [5.962, 3.96, 5.861], [1.689, 5.167, 3.984], [2.964, 1.003, 8.208], [4.996, 8.296, 7.228], [2.093, 7.852, 2.549], [0.946, 0.724, 6.287], [5.699, 9.509, 1.297], [3.533, 2.409, 1.672], [7.265, 6.446, 5.242], [0.949, 10.601, 9.206], [1.539, 7.244, 5.331], [2.006, 1.956, 10.352], [7.509, 1.627, 9.82], [10.246, 8.994, 6.664], [9.217, 10.662, 8.366], [5.83, 8.279, 3.635], [9.533, 7.221, 8.457], [3.539, 6.823, 10.182], [9.969, 1.039, 10.592], [4.145, 6.582, 5.339], [10.293, 6.915, 3.24], [8.169, 1.901, 1.54], [0.464, 2.991, 8.502], [5.818, 6.673, 1.169], [6.032, 10.628, 8.223], [2.715, 6.76, 7.432], [9.176, 9.34, 3.858], [4.789, 1.325, 10.453], [6.272, 2.704, 3.638], [3.677, 9.256, 9.601], [9.647, 6.29, 5.966], [9.991, 3.215, 6.223], [5.573, 5.233, 3.541], [9.048, 3.747, 3.771], [5.769, 3.653, 1.03], [7.868, 5.677, 2.386], [9.295, 3.481, 10.646], [10.223, 6.268, 10.745], [8.269, 8.014, 1.406], [3.189, 1.153, 4.945], [3.578, 9.377, 5.191], [1.618, 4.609, 9.994], [0.986, 2.414, 4.221], [9.258, 4.73, 8.257], [0.744, 3.549, 1.733], [2.181, 9.017, 7.388], [3.942, 3.747, 10.115], [1.855, 10.366, 3.439], [8.223, 10.643, 5.922], [1.007, 7.631, 9.179], [6.544, 5.332, 7.87], [3.762, 3.755, 4.438], [7.654, 5.905, 10.544], [9.936, 9.076, 10.265], [0.072, 9.315, 1.77], [4.48, 10.644, 3.152], [2.467, 10.005, 0.963], [6.998, 10.672, 3.45], [5.635, 2.702, 8.14], [0.805, 5.189, 7.1], [3.436, 5.086, 1.605], [7.627, 8.614, 7.344], [2.168, 3.101, 6.446], [6.306, 8.314, 9.506]], "Si": [[3.278, 10.548, 4.205], [6.115, 9.048, 8.054], [4.556, 2.756, 0.463], [1.607, 9.359, 2.183], [8.586, 1.977, 0.032], [5.777, 9.717, 2.91], [7.531, 6.627, 1.124], [8.893, 9.737, 7.069], [10.545, 4.02, 7.475], [8.366, 10.612, 4.309], [5.383, 3.779, 4.39], [10.368, 7.573, 9.826], [5.551, 4.124, 7.427], [10.224, 10.546, 9.637], [1.838, 1.81, 5.512]]}}, "structure_relaxed_by_dft": {"cubic_cell_side_angstrom": 10.836, "positions_angstrom": {"Al": [[5.224, 5.126, 1.813], [10.09, 2.58, 4.624], [9.602, 8.438, 2.444], [1.714, 10.673, 7.559], [3.074, 5.22, 10.694], [2.743, 7.846, 8.858], [7.873, 2.451, 3.112], [1.214, 6.835, 3.645], [9.035, 5.118, 9.983], [6.028, 1.29, 9.019], [3.468, 8.059, 6.276], [5.658, 6.801, 4.494]], "Hf": [[0.496, 3.136, 10.695], [2.656, 5.233, 5.916], [8.868, 5.736, 4.1], [2.363, 3.578, 2.829], [2.961, 0.206, 10.248], [2.621, 3.012, 8.499], [4.963, 8.224, 0.01], [8.048, 6.447, 7.206], [0.498, 7.339, 7.03]], "O": [[3.917, 4.444, 7.498], [8.99, 1.29, 4.039], [5.951, 3.974, 5.868], [1.688, 5.165, 3.975], [2.963, 1.001, 8.2], [4.994, 8.282, 7.204], [2.092, 7.845, 2.543], [0.95, 0.719, 6.281], [5.693, 9.502, 1.28], [3.541, 2.392, 1.682], [7.253, 6.439, 5.235], [0.948, 10.589, 9.194], [1.542, 7.24, 5.328], [2.008, 1.954, 10.346], [7.499, 1.607, 9.81], [10.237, 8.988, 6.653], [9.202, 10.651, 8.36], [5.818, 8.27, 3.621], [9.52, 7.207, 8.448], [3.535, 6.81, 10.168], [9.964, 1.039, 10.583], [4.134, 6.572, 5.333], [10.285, 6.909, 3.236], [8.172, 1.893, 1.545], [0.459, 2.98, 8.493], [5.804, 6.677, 1.168], [6.02, 10.616, 8.203], [2.711, 6.747, 7.427], [9.171, 9.318, 3.868], [4.795, 1.321, 10.439], [6.265, 2.695, 3.656], [3.672, 9.245, 9.577], [9.638, 6.274, 5.953], [9.979, 3.2, 6.207], [5.554, 5.227, 3.544], [9.033, 3.74, 3.765], [5.775, 3.655, 1.042], [7.852, 5.679, 2.389], [9.272, 3.475, 10.625], [10.211, 6.24, 10.733], [8.258, 8.014, 1.408], [3.192, 1.161, 4.937], [3.567, 9.368, 5.186], [1.635, 4.588, 9.953], [0.989, 2.419, 4.216], [9.238, 4.721, 8.238], [0.757, 3.549, 1.721], [2.178, 8.999, 7.382], [3.95, 3.739, 10.112], [1.847, 10.363, 3.436], [8.205, 10.642, 5.915], [1.004, 7.621, 9.17], [6.529, 5.349, 7.882], [3.75, 3.746, 4.447], [7.632, 5.901, 10.53], [9.92, 9.06, 10.26], [0.066, 9.319, 1.77], [4.474, 10.635, 3.141], [2.472, 9.991, 0.96], [6.996, 10.657, 3.436], [5.631, 2.706, 8.139], [0.802, 5.179, 7.094], [3.431, 5.074, 1.606], [7.624, 8.608, 7.331], [2.165, 3.101, 6.446], [6.309, 8.301, 9.489]], "Si": [[3.276, 10.541, 4.199], [6.108, 9.036, 8.039], [4.566, 2.747, 0.472], [1.604, 9.356, 2.177], [8.576, 1.972, 0.032], [5.771, 9.71, 2.893], [7.513, 6.629, 1.123], [8.883, 9.733, 7.057], [10.526, 4.008, 7.462], [8.361, 10.599, 4.301], [5.373, 3.778, 4.397], [10.354, 7.556, 9.819], [5.543, 4.135, 7.436], [10.211, 10.528, 9.63], [1.838, 1.811, 5.509]]}}, "run_times": ["melt and quench on the learned potential PET-MAD-S 1.6 (with VASP's single points, to correct its pressure), 6 runs (97 to 102 atoms): 4,278 to 4,671 s each on 4 vCPUs (AMD EPYC).", "r²SCAN+rVV10 relaxation in VASP, 6 runs (97 to 102 atoms): 226 to 598 s each on 16 vCPUs (AMD EPYC, Intel Xeon).", "r²SCAN response to a field in VASP, 4 runs (99 to 102 atoms): 719 to 2,348 s each on 16 vCPUs (AMD EPYC, Intel Xeon).", "r²SCAN+rVV10 force constants in VASP, 4 runs (99 to 102 atoms): 577 to 912 s each on 16 vCPUs (AMD EPYC).", "r²SCAN+rVV10 elastic constants in VASP, 6 runs (97 to 102 atoms): 557 to 1,780 s each on 16 vCPUs (AMD EPYC, Intel Xeon).", "HSE06 levels in VASP, 4 runs (99 to 102 atoms): 119 to 244 s each on 16 vCPUs (AMD EPYC, Intel Xeon).", "r²SCAN optical spectrum in VASP, 4 runs (99 to 102 atoms): 475 to 1,101 s each on 16 vCPUs (AMD EPYC, Intel Xeon)."]}